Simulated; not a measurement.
{"formula": "CrTaO5", "space_group": "Pnma", "property": "plasma frequency and Fermi velocity", "method": {"name": "r²SCAN+U (U = 1 eV on Cr)", "program": "The DFT code and BoltzTraP2 26.3.1", "known_error": "In our tests on 28 metals, its plasma frequencies missed the measured ones by 13% in the median and were mostly too high, most of all in the magnets Fe and FeSn, at 1.7 and 2.6 times the measured."}, "notes": ["BoltzTraP2 interpolated the bands from 230 irreducible k-points. The sums over the Fermi surface are at 300 K, without spin–orbit coupling. The plasma frequency is Drude's, unscreened. All electrons are taken to have one mean free path λ, which isn't calculated. Correlations that make electrons heavier are left out.", "These figures depend on the U, and this method can leave a real Mott insulator metallic.", "These are the figures of the magnetic order that is given, and can change much with that order.", "The remaining notes are on the crystal's structure and ground state.", "r²SCAN+U can choose the wrong magnetic order, or give one to a crystal that really has none."], "caution": "The crystal's structure or ground state is in some doubt; see the notes after the results.", "structure": {"cell": {"a": 11.785, "b": 5.594, "c": 6.901}, "sites": [["Cr", "4c", 0.1541, 0.25, 0.4651], ["Ta", "4c", 0.4418, 0.25, 0.6578], ["O", "4a", 0, 0, 0], ["O", "4c", 0.0753, 0.25, 0.6733], ["O", "4c", 0.2943, 0.25, 0.5292], ["O", "8d", 0.1256, -0.0009, 0.3458]], "relaxed_in": "r²SCAN+U (U = 1 eV on Cr)", "starting_structure": "a guess, made by putting other elements into another crystal's structure, and relaxing or resizing it with learned potentials"}, "values": {"plasma_frequency_eV": 0.83, "rms_fermi_velocity_1e5_m_per_s": 1.62, "resistivity_times_mean_free_path_1e-16_ohm_m2": 125, "lowest_plasma_frequency_eV": 0.66, "highest_plasma_frequency_eV": 1.0, "resistivity_times_mean_free_path_along_best_axis_1e-16_ohm_m2": 85.4, "resistivity_times_mean_free_path_along_worst_axis_1e-16_ohm_m2": 248, "spin_polarisation_of_current_percent": 100}, "ground_state": {"method": "r²SCAN+U", "program": "dft", "energy_above_hull_meV_per_atom": 74, "magnetic_order": "ferromagnetic"}, "notes_on_the_results": {"notes": ["The plasma frequency is 1.00 eV along a, 0.78 along b and 0.66 along c, with a root mean square of 0.83.", "The resistivity times λ is 85.4 × 10⁻¹⁶ Ω m² along a, 122 along b and 248 along c, with a harmonic mean of 125.", "The mean plasma frequency is 0.83 eV for the majority spin and 0.00 eV for the minority spin, which add in squares. In these sums the two spins have 0.16 and 0.00 states per eV and atom. With one relaxation time, the current's spin polarisation is 100%, in favour of the majority spin.", "The remaining notes are on the crystal's structure and ground state.", "The ground state's Fermi level lies about 0.8 eV above a gap of about 1.0 eV, with 4 electrons between them for every 28 atoms.", "The crystal comes out as a metal with its U, which suits insulators: a U favours moments, and an order of charges or orbitals that would open a gap can be missed."]}, "run_times": {"this_property": ["r²SCAN+U single point with band energies, 5 runs (28 atoms, 256 k-points, spin-polarised): from 47 s (bands at 42 k-points) to 1.9 min (bands at 320 k-points) on 16 vCPUs (AMD EPYC), summing to 7.3 min.", "BoltzTraP2, band interpolation and Boltzmann transport, 3 runs (28 atoms, 8 bands): from 2 s (42 irreducible k-points) to 3 s (230 irreducible k-points) on 4 vCPUs (AMD EPYC), summing to 8 s.", "Together these used 2.0 vCPU-hours."]}}